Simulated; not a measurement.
{"formula": "MnNb4S8", "space_group": "P6_3/mmc", "property": "orbital make-up of the electronic states", "method": {"name": "r²SCAN, with Löwdin's projections of the states", "program": "our DFT code", "known_error": "In our tests on 61 crystals, our DFT code and VASP agreed within 0.05 eV on a centre and 1 point on a share nine times in ten, but another choice of orbitals often changes a share by 10 to 60% of itself, and typically moves a centre by 0.1 eV, or by 0.3 for an early metal's d and 0.7 for a metal's p."}, "notes": ["Our DFT code projects the states on free atoms' orbitals, made orthogonal by Löwdin's method, and our own script averages over energy, so counts and shares are approximate.", "A shell's centre is the mean energy of the middle 80% of its filled states, over all its element's atoms, and its marks are the means around their 10% and 90% points. Its count includes its share of the bonds, so a formally empty shell has one too.", "Energies are from the Fermi level, and states are counted down to −12 eV, or −17 for Nb 4d and S 3p. A shell may have gaps between its marks, so its centre is a mean and needn't be a level. Weight in a distant band can pull a mark far out, and the centre too.", "Densities of states are of both spins, and are converged to about 5%, except beside narrow peaks and in dips. Those at the Fermi level are averaged over about 0.1 eV, so beside a steep edge they take in its tail.", "The rest of the states lies in shells that aren't named, such as most elements' outer s, or in no orbital, as between the atoms. Most metals' empty p shells aren't projected on, so their neighbours' counts and shares take in part of that weight.", "The remaining notes are on the crystal's structure and ground state.", "Without a U, r²SCAN can turn an insulating sulfide or selenide with moments into a metal, as r²SCAN did GaV₄S₈ in our tests, though most such metals had no gap in HSE06 either.", "r²SCAN can give a metal moments that are too large, or that the real one lacks, and can choose the wrong order."], "structure": {"cell": {"a": 6.714, "c": 12.489}, "sites": [["Mn", "2a", 0, 0, 0], ["Nb", "2b", 0, 0, 0.25], ["Nb", "6h", 0.5064, 1.0128, 0.25], ["S", "4f", "1/3", "2/3", 0.6224], ["S", "12k", 0.168, 0.336, 0.1262]], "relaxed_in": "r²SCAN", "starting_structure": "a measured one from the Crystallography Open Database"}, "values": {"filled_shells": {"Mn 3d": {"electrons_per_atom": 5.3, "centre_eV": -3.25, "lower_mark_eV": -5.1, "upper_mark_eV": -1.2}, "Nb 4d": {"electrons_per_atom": 4.1, "centre_eV": null, "lower_mark_eV": null, "upper_mark_eV": -0.3}, "S 3p": {"electrons_per_atom": 4.5, "centre_eV": -3.62, "lower_mark_eV": -5.6, "upper_mark_eV": -1.7}}, "states_at_the_fermi_level_per_eV_per_atom": 0.39, "mean_states_per_eV_per_atom_in_ranges_from_the_fermi_level": {"−1.5 to 0 eV": 0.44, "−0.3 to 0 eV": 0.49, "0 to 0.3 eV": 0.25, "0 to 1.5 eV": 0.12}, "shares_at_the_fermi_level_percent": {"Nb 4d": 69, "S 3p": 22, "Mn 3d": 4, "the rest": 5}, "states_at_the_fermi_level_per_eV_per_atom_of_its_element": {"Mn 3d": 0.21, "Nb 4d": 0.87, "S 3p": 0.14}}, "ground_state": {"method": "r²SCAN", "program": "our DFT code", "energy_above_hull_meV_per_atom": 0, "magnetic_order": "ferromagnetic"}, "notes_on_the_results": {"notes": ["Part of Nb 4d lies far down, among the s bands, which pull its lower mark down to −9.1 eV, and can pull its centre too, which comes out at −3.07 eV, so neither is given as a value.", "Within 1.5 eV of the Fermi level the density of states, per eV and atom and averaged over about 0.1 eV, is highest (0.77) at −0.35 eV. It stays above half of that from −0.93 to +0.03 eV. Within 1.5 eV of the Fermi level it is lowest (0.019) at +1.15 eV."]}, "run_times": {"this_property": ["Our DFT code, r²SCAN single point with density of states (26 atoms, 108 k-points, 864-point k-mesh for the density of states, spin-polarised): 94 s on 16 vCPUs (AMD EPYC)."]}}